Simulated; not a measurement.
{"formula": "Cs3K2TcO6", "space_group": "C2/m", "property": "relaxed structure and formation energy", "method": {"name": "r²SCAN", "program": "dft", "known_error": "On oxides and halides in our tests, it missed measured formation enthalpies by 0.07 eV per atom and volumes by 1% on average. Its competing phases and elements may have used any of our builds. Put on one zero, their energies agreed within 0.13 meV per atom in nine of ten, but about one magnetic run in fifty ended in another state."}, "notes": ["A learned potential took the relaxation's first steps, and DFT finished it. No distortion of lower symmetry was looked for, except any that an order of spins or orbitals brings, so the crystal may be unstable against one.", "The hull is built from a list of measured and predicted phases of these elements, in the same method. Most of those were relaxed by a learned potential and then loosely by DFT, which in a few left the potential's cell as it was.", "In our tests the cohesive energies of 22 transition metals missed by 0.4 eV per atom on average, and a compound carries its elements' errors in proportion.", "The density takes Tc's mass number as 98.", "A label such as Cs1 counts that element's sites, in the structure's order.", "The formation energy is relative to bcc Cs, bcc K, hcp Tc and O₂ molecules.", "Our list of phases has no other structure of this formula, so none was compared.", "Technetium has no stable isotope, so this crystal is radioactive.", "The gap in r²SCAN is typically 20 to 30% too narrow, by our tests."], "structure": {"cell": {"a": 6.496, "b": 11.266, "c": 6.667, "beta": 108.09}, "sites": [["Cs", "2a", 0, 0, 0], ["Cs", "4g", 0, 0.3304, 0], ["K", "4h", 0, 0.1665, 0.5], ["Tc", "2d", 0, 0.5, 0.5], ["O", "4i", 0.3198, 0, 0.6787], ["O", "8j", 0.177, 0.3807, 0.6691]], "relaxed_in": "r²SCAN", "before_relaxation": {"source": "a calculated one from the Alexandria database", "space_group": "C2/m", "cell": {"a": 6.6, "b": 11.468, "c": 6.745, "beta": 108.2}, "sites": [["Cs", "2a", 0, 0, 0], ["Cs", "4g", 0, 0.3323, 0], ["K", "4h", 0, 0.1663, 0.5], ["Tc", "2d", 0, 0.5, 0.5], ["O", "4i", 0.3199, 0, 0.6798], ["O", "8j", 0.1777, 0.3808, 0.6705]]}}, "values": {"formation_energy_eV_per_atom": -1.621, "energy_above_hull_meV_per_atom": 26, "cohesive_energy_eV_per_atom": 3.88, "band_gap_eV": 1.89, "gap_is_direct": false, "least_direct_gap_eV": 1.91, "density_g_per_cm3": 4.8, "volume_Å3_per_atom": 19.32, "magnetic_order": "none", "dimensions_of_bonding": 3, "is_polar": false, "nearest_neighbours_Å": {"Tc–O": 1.9, "K–O": 2.72, "Cs–O": 2.84}, "neighbours": {"Cs1": "6 O (4 at 2.86 and 2 at 3.42 Å)", "Cs2": "6 O (4 at 2.84 and 2 at 3.47 Å)", "K": "6 O (2 at 2.72, 2 at 2.76 and 2 at 2.78 Å)", "Tc": "6 O (4 at 1.90 and 2 at 1.91 Å) [TcO₆ octahedron]", "O1": "1 Tc at 1.91 Å, 2 K at 2.78 Å and 3 Cs (2 at 2.84 and 1 at 3.42 Å)", "O2": "1 Tc at 1.90 Å, 2 K at 2.72 and 2.76 Å and 3 Cs (1 at 2.84, 1 at 2.86 and 1 at 3.47 Å)"}, "shortest_distances_of_other_pairs_Å": {"Cs–Cs": 3.72, "K–Tc": 3.75, "K–K": 3.75, "Cs–K": 3.81, "Cs–Tc": 3.84}, "lowest_mixture_of_other_formulas": [{"formula": "Cs3TcO5", "space_group": "P3_121", "share_of_atoms": 0.45, "formation_energy_eV_per_atom": -1.797, "structure_is_by_analogy": true}, {"formula": "K5TcO6", "space_group": "C2/m", "share_of_atoms": 0.4, "formation_energy_eV_per_atom": -1.678, "structure_is_from": "OQMD"}, {"formula": "Cs2O", "space_group": "R-3m", "share_of_atoms": 0.15, "formation_energy_eV_per_atom": -1.115, "structure_is_from": "the Materials Project"}], "energy_above_that_mixture_meV_per_atom": 26}, "notes_on_the_results": {"notes": ["No moments survive from a start with parallel spins.", "The band gap is indirect, from a point near k = (0.31, 0.58, 0.23) to the zone-boundary point k = (0, 1, 0). The least direct gap lies at the zone-boundary point k = (0, 1, 0). Here k is in the reciprocal axes of the conventional cell."]}, "run_times": {"relaxation_and_ground_state": ["The learned potential PET-MAD, first guess at the structure, which DFT may not use (12 atoms): 9 s on 4 vCPUs (AMD EPYC).", "r²SCAN single point, 2 runs (12 atoms): 22 s (36 k-points, spin-polarised) and 28 s (192 k-points) on 4 vCPUs (Intel Xeon).", "r²SCAN relaxation (12 atoms, 36 k-points, 4 steps): 17 s on 4 vCPUs (Intel Xeon).", "r²SCAN single point with band energies (12 atoms, 36 k-points, bands at 98 k-points): 10 s on 16 vCPUs (Intel Xeon).", "r²SCAN single point with band energies (12 atoms, 36 k-points, bands at 28 k-points): 12 s on 4 vCPUs (Intel Xeon).", "Together these used 8.5 vCPU-minutes."]}}